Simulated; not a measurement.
{"formula": "Ca2HoTaO6", "space_group": "P2_1/c", "property": "band gap", "method": {"name": "HSE06, without phonons or spin–orbit coupling, but for the values that name the coupling", "program": "our DFT code"}, "notes": ["Real 4f levels can lie within the gap, and absorb light below it.", "Coordinates of k are in the reciprocal axes of the conventional cell.", "The remaining notes are on the crystal's structure and ground state.", "Ho is calculated as trivalent, with its 4f electrons held in the core, so their moment and levels are left out. Its PAW file is pslibrary's, regenerated with an added f projector that was set by agreement with VASP.", "The ground state's values with spin–orbit coupling are our DFT code's without it, plus the changes that VASP finds in r²SCAN, since our DFT code can't add it with our PAW files that hold 4f electrons in the core."], "caution": "The crystal's structure or ground state is in some doubt; see the notes after the results.", "structure": {"cell": {"a": 5.575, "b": 5.8, "c": 9.77, "beta": 124.72}, "sites": [["Ca", "4e", 0.2617, 0.0538, 0.7469], ["Ho", "2a", 0, 0, 0], ["Ta", "2d", 0.5, 0, 0.5], ["O", "4e", 0.1541, 0.0468, 0.2659], ["O", "4e", 0.2649, 0.6847, 0.0544], ["O", "4e", 0.3849, 0.2145, 0.0646]], "relaxed_in": "r²SCAN", "starting_structure": "a calculated one from the Materials Project"}, "values": {"band_gap_eV": 5.7, "gap_type": "indirect, but nearly direct", "valence_top_at": "zone-boundary point k = (0.5, 0, 0)", "conduction_bottom_at": "Γ", "least_direct_gap_eV": 5.73, "least_direct_gap_at": "Γ", "band_gap_with_spin_orbit_eV": 5.62, "least_direct_gap_with_spin_orbit_eV": 5.62}, "ground_state": {"method": "r²SCAN", "program": "our DFT code", "energy_above_hull_meV_per_atom": 0, "band_gap_eV": 4.61, "band_gap_with_spin_orbit_eV": 4.53, "magnetic_order_without_4f_moments": "none"}, "notes_on_the_results": {"notes": ["The gap with spin–orbit coupling is HSE06's, less the 0.08 eV that the coupling takes from the gap in VASP's r²SCAN on this structure. That is only an estimate. The least direct gap with it is estimated in the same way. The coupling can't be added in our DFT code, since our PAW files with 4f electrons in the core are only scalar-relativistic.", "The remaining notes are on the crystal's structure and ground state.", "Learned potentials relaxed some other structures of this formula and put them higher, and DFT didn't calculate them, so one may still be lower."], "on_the_method": {"known_error": "In our tests on 35 oxides of early transition metals to which it gave over 4 eV, HSE06's gap was always wider than the measured one, mostly an edge of absorption, by 1.0 eV on average."}}, "run_times": {"this_property": ["Our DFT code, HSE06 single point with band energies (20 atoms, 24 k-points, bands at 5 k-points): 1.7 min on 16 vCPUs (AMD EPYC)."]}}